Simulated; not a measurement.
{"formula": "CaIBr", "space_group": "P2_1/m", "property": "refractive index and optical absorption", "method": {"name": "r²SCAN+rVV10 by independent particles, moved to HSE06's gap, without excitons, local fields, phonons or spin–orbit coupling", "program": "dft", "known_error": "In our tests on 54 crystals with direct gaps over 1.2 eV, it missed the refractive index measured below the gap by 3% on average, while Abbe numbers were about a quarter too high, and absorption near the edge was often only half the measured."}, "notes": ["Local fields would lower the index and the absorption most for light polarised perpendicular to its layers. In our tests on four layered semiconductors, that index less the one within the layers was 0.2 to 0.6 too high, so a large birefringence may be half the real one, and a small one many times too small or of the wrong sign. If p, d or f levels of I form a band edge, spin–orbit coupling mixes them, which can brighten a weak or forbidden transition, though not one that parity forbids, and can shrink the spread between polarisations.", "The onsets rest on HSE06's gap, which is too narrow in such halides, and leave out excitons, which lower a real edge and so take back part of that error. In our tests on five, that gap lay from 1.5 eV under the measured edge of absorption to 0.3 above it.", "The remaining notes are on the crystal's structure and ground state.", "The gap of a halide in r²SCAN+rVV10 is typically 25 to 35% too narrow, by our tests.", "With spin–orbit coupling a gap in r²SCAN+rVV10 is usually too narrow, so it needn't be nearer the real one than the gap without."], "caution": "Some of these results are doubtful; see the notes after them.", "structure": {"cell": {"a": 7.525, "b": 4.351, "c": 7.359, "beta": 112.37}, "sites": [["Ca", "2e", 0.2403, 0.25, 0.4967], ["I", "2e", 0.4848, 0.25, 0.2372], ["Br", "2e", 0.9997, 0.25, 0.7257]], "relaxed_in": "r²SCAN+rVV10", "starting_structure": "a calculated one from the Alexandria database"}, "values": {"refractive_index_at_long_wavelengths": 1.84, "electronic_permittivity": 3.38, "refractive_index_at_589_nm": 1.88, "refractive_index_at_589_nm_by_polarisation": {"nearly perpendicular to the ab plane": 1.87, "at 8° from a": 1.89, "along b": 1.89}, "birefringence_at_long_wavelengths": 0.024, "birefringence_at_589_nm": 0.026, "abbe_number": 28, "onset_of_direct_absorption_at_1_per_μm_eV": 5.4, "onset_above_band_gap_eV": 0.57, "onset_of_direct_absorption_at_10_per_μm_eV": 5.65, "direct_absorption_at_589_nm_per_μm": 0, "efficiency_of_an_ideal_solar_cell_0.5_μm_thick_by_direct_absorption_percent": 0.0}, "ground_state": {"method": "r²SCAN+rVV10", "program": "dft", "energy_above_hull_meV_per_atom": 9, "magnetic_order": "none"}, "notes_on_the_results": {"notes": ["Every transition is moved up by 0.69 eV, which makes the least direct gap 4.87 eV, as in HSE06. The band gap in HSE06 is 4.83 eV, and without phonons nothing is absorbed between the two.", "The transition across r²SCAN+rVV10's least direct gap, at Γ, is forbidden or nearly so: its Kane energy 2|p|²/m is under 0.01 eV. The first transition at that point whose mean Kane energy is 1 eV or more lies 0.62 eV higher.", "Direct absorption that is under 1 per μm, but can still matter in a thick piece, begins at the least direct gap of 4.87 eV.", "Some polarisation reaches 1 per μm at 5.39 eV, and at 5.68 eV all of them do, a spread of 0.29 eV. The first polarisation lies along c and the last nearly perpendicular to the bc plane, 86° apart.", "Up to 12 eV, the mean ε₂, smoothed by 0.1 eV, has peaks of 4.3 at 6.3 eV and 6.2 at 8.2 eV.", "Spin–orbit coupling, which is left out, narrows the least direct gap by 0.29 eV, and may move the onsets by as much."]}, "run_times": {"this_property": ["HSE06 single point with band energies (6 atoms, 45 k-points, bands at 6 k-points): 7 s on 16 vCPUs (AMD EPYC).", "r²SCAN+rVV10 single point with independent-particle optics (6 atoms, 80 k-points, 83 bands, k·p interpolation between the k-points): 57 s on 4 vCPUs (Intel Xeon).", "r²SCAN+rVV10 single point with independent-particle optics (6 atoms, 80 k-points, 1 k-point for the optics, 28 empty bands): 9 s on 4 vCPUs (AMD EPYC).", "Together these used 6.3 vCPU-minutes."]}}